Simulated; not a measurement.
{"formula": "LiBaSb", "space_group": "P6_3/mmc", "property": "spin–orbit splittings at the band edges", "method": {"name": "r²SCAN with spin–orbit coupling", "program": "dft", "known_error": "In our tests on 11 semiconductors with no atom heavier than tellurium, r²SCAN's split-off energies were typically 5% under the measured ones (in Carrier and Wei, arXiv:cond-mat/0403409), while its gaps are usually too narrow, and its spin splittings have had only one test against measurement (Sakano et al., arXiv:1205.3005)."}, "notes": ["The bands, and so the gap, were made self-consistent with spin–orbit coupling, with no atom moved.", "The crystal has an inversion, which with time reversal keeps every level twofold, so no band's spins are split.", "The remaining notes are on the crystal's structure and ground state.", "Without spin–orbit coupling, a narrow gap in r²SCAN+rVV10 of a compound of Sb, Te, Hg or Tl can be too wide as well as too narrow.", "With spin–orbit coupling a gap in r²SCAN+rVV10 is usually too narrow, so it needn't be nearer the real one than the gap without."], "structure": {"cell": {"a": 4.905, "c": 9.107}, "sites": [["Li", "2c", "1/3", "2/3", 0.25], ["Ba", "2a", 0, 0, 0], ["Sb", "2d", "1/3", "2/3", 0.75]], "relaxed_in": "r²SCAN+rVV10", "starting_structure": "a measured one from the Crystallography Open Database"}, "values": {"r²SCAN_gap_without_the_coupling_eV": 1.07, "r²SCAN_gap_with_the_coupling_eV": 0.88, "valence_top_at": "Γ", "conduction_bottom_at": "M", "valence_split_off_energy_eV": 0.6, "valence_spin_splitting_meV": 0, "valence_spin_splitting_coefficient_α_eV_Å": 0, "conduction_spin_splitting_meV": 0, "conduction_spin_splitting_coefficient_α_eV_Å": 0}, "ground_state": {"method": "r²SCAN+rVV10", "program": "dft", "energy_above_hull_meV_per_atom": 0, "magnetic_order": "none"}, "notes_on_the_results": {"notes": ["Without the coupling, the valence edge at Γ has three levels within 24 meV. With it, the second pair of levels there lies 21 meV lower than the first, and the third 613 meV lower. That fits one threefold level which the crystal field has split, with a split-off energy of 602 meV, though the levels' orbitals weren't examined.", "Without the coupling, the conduction edge isn't a threefold level that lies clear of the other bands, so it gets no split-off energy."]}, "run_times": {"this_property": ["r²SCAN single point, 2 runs (6 atoms): 5 s (75 k-points) and 8 s (256 k-points) on 4 vCPUs (AMD EPYC).", "r²SCAN single point with band energies, 2 runs (6 atoms, 75 k-points): 7 s (bands at 56 k-points) and 10 s (bands at 18 k-points) on 4 vCPUs (AMD EPYC).", "r²SCAN+SOC single point with band energies (6 atoms, 75 k-points, with a search for the band edges over many further k-points): 7 s on 16 vCPUs (AMD EPYC).", "Together these used 3.9 vCPU-minutes."]}}